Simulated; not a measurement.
{"formula": "Sc3Ni2Si3", "space_group": "Cmcm", "property": "vacancy", "of": {"defect": "Sc vacancy", "site": ["Sc", "4c", 0, 0.1379, 0.25], "charge": 0}, "method": {"name": "r²SCAN supercell, relaxed in a fixed cell", "program": "dft", "known_error": "In 25 pure metals the vacancy's energy was 0.3 eV from the measured one on average and up to 1.1 eV off; no alloy or metallic compound was checked, and of magnetic compounds only two oxides, whose O vacancies were 0.3 and 0.9 eV too high."}, "notes": ["It is in a supercell of 80 atoms that repeats every 9.6 Å.", "In the compound the chemical potential of Sc is at most its element's, and wherever it is lower, the vacancy costs less by as much.", "An element's sites are numbered in the order in which the structure lists them."], "structure": {"cell": {"a": 3.967, "b": 9.63, "c": 13.076}, "sites": [["Sc", "4c", 0, 0.1379, 0.25], ["Sc", "8f", 0, 0.4159, 0.111], ["Ni", "8f", 0, 0.2926, 0.5963], ["Si", "4c", 0, 0.8387, 0.25], ["Si", "8f", 0, 0.1175, 0.0389]], "relaxed_in": "r²SCAN", "starting_structure": "a measured one from the Crystallography Open Database"}, "values": {"formation_energy_with_its_atom_put_in_its_element_eV": 3.42, "the_same_with_no_atom_moved_eV": 3.65, "element_as": "hcp Sc (space group P6_3/mmc, ferromagnetic in r²SCAN, unlike the real metal; the moments lower that metal by about 40 meV per Sc atom)", "change_of_net_moment_muB": 0.0}, "ground_state": {"method": "r²SCAN", "program": "dft", "energy_above_hull_meV_per_atom": 0, "magnetic_order": "none"}, "notes_on_the_results": {"notes": ["Of the sites that DFT relaxed, the cheapest is Sc1.", "Relaxing moves the nearest atoms: 5 Si by between 0.09 Å inwards and 0.09 Å outwards; 4 Ni by 0.08 Å outwards; 2 Sc by 0.07 Å inwards.", "A learned potential (PET-OMat) gave DFT its first guesses, and found no other low minimum by pushing the atoms around this vacancy. Also relaxed: Sc2, 0.33 eV higher (its largest move is Ni's 0.12 Å). That comparison is only on the relaxation's coarser k-points."]}, "run_times": {"this_property": ["The learned potential PET-OMat, relaxations of a supercell with a vacancy (79 atoms, 2 defect positions): 34 s on 16 vCPUs (AMD EPYC).", "r²SCAN relaxation in a fixed cell, 3 runs (18 k-points): from 49 s to 75 s (both of those: 79 atoms, 5 steps) on 16 vCPUs (AMD EPYC), summing to 3.1 min.", "r²SCAN single point, 8 runs: from 17 s (16 atoms, 720 k-points) to 2.5 min (79 atoms, 144 k-points) on 16 vCPUs (AMD EPYC), summing to 11 min.", "r²SCAN single point (16 atoms, 90 k-points): 19 s on 4 vCPUs (AMD EPYC).", "Together these used 3.9 vCPU-hours.", "Its runs, timed or not, include those on the perfect crystal, but not any shared ones behind its element's energy."]}}